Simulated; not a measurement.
{"formula": "Cu3NbS4", "space_group": "P-43m", "property": "relaxed structure and ground state", "method": {"name": "HSEsol", "program": "dft", "in_general": "The crystal is relaxed with density functional theory in a plane-wave PAW code, using HSEsol, a hybrid of PBEsol with a quarter of exact exchange at short range, with spin. DFT starts from a learned potential's guess (PET-MAD or PET-OMat) where that lies near the starting structure, and from the starting structure too where the guess goes far. A few collinear magnetic orders are tried wherever a moment survives, and the relaxation keeps the starting symmetry unless such an order lowers it. All this is at 0 K, for perfectly ordered crystals, without zero-point energy, spin–orbit coupling, a Hubbard U or long-range dispersion forces. Here r²SCAN relaxes each crystal first and searches its magnetic orders. HSEsol then relaxes it again on a coarser k-mesh, and its energy is corrected to the usual mesh by the change that r²SCAN shows between the two. In HSE06, where we tested it, that leaves an error of about 2 meV per atom in an insulator, and up to 20 in a metal. Where both functionals give a crystal no moments and a gap of over 0.15 eV, and r²SCAN shows that the coarser mesh displaces its structure, that is corrected in the same way.", "caveats": ["HSEsol keeps HSE06's screening length, which HSE06's authors chose partly by its agreement with 13 solids' measured band gaps, and this crystal may have been among them."]}, "structure": {"cell": {"a": 5.476}, "sites": [["Cu", "3c", 0, 0.5, 0.5], ["Nb", "1b", 0.5, 0.5, 0.5], ["S", "4e", 0.259, 0.259, 0.259]], "relaxed_in": "HSEsol", "starting_structure": "a measured one from the Crystallography Open Database", "before_relaxation": {"space_group": "P-43m", "cell": {"a": 5.5}, "sites": [["Cu", "3c", 0, 0.5, 0.5], ["Nb", "1b", 0.5, 0.5, 0.5], ["S", "4e", 0.2574, 0.2574, 0.2574]]}}, "values": {"volume_Å3_per_atom": 20.52, "density_g_per_cm3": 4.17, "formation_energy_eV_per_atom": -0.741, "band_gap_eV": 2.65, "least_direct_gap_eV": 3.17, "magnetic_order": "none"}, "measured": ["Measured at 294 K: a = 5.500 Å (Kars et al., Acta Crystallographica E, 2005; COD 2206580). The relaxed volume is 1.3% smaller. In the measured cell, the relaxed fractional coordinates put every atom within 0.02 Å of its measured place."], "notes_on_the_results": {"notes": ["Relaxed Cu₃NbS₄: space group P-43m, 8 atoms in the primitive cell, 20.52 Å³ per atom, 4.17 g/cm³", "Neighbours: Cu has 4 S at 2.34 Å and 2 Nb at 2.74 Å [CuS₄ tetrahedron]. Nb has 4 S at 2.29 Å and 6 Cu at 2.74 Å [NbS₄ tetrahedron]. S has 1 Nb at 2.29 Å and 3 Cu at 2.34 Å. The shortest Cu–Cu distance is 3.87 Å.", "Formation energy: −0.741 eV per atom, from fcc Cu (space group Fm-3m), bcc Nb (space group Im-3m) and orthorhombic S₈ (space group Fddd).", "Magnetism: no moments.", "r²SCAN had relaxed the crystal to 20.63 Å³ per atom.", "Band gap (HSEsol): 2.65 eV, indirect, from R to X. The least direct gap is 3.17 eV, at a point near k = (0.5, 0.5, 0.28). On this structure r²SCAN's gap is 1.87 eV, and its least direct gap is 2.32 eV. Here k is in the reciprocal axes of the conventional cell."]}, "run_times": {"this_calculation": ["r²SCAN single point, 4 runs (8 atoms): from 5 s (32 k-points) to 10 s (54 k-points, spin-polarised) on 4 vCPUs (AMD EPYC), summing to 31 s.", "r²SCAN relaxation (8 atoms, 54 k-points, 5 steps): 9 s on 4 vCPUs (AMD EPYC).", "HSEsol relaxation (8 atoms, 32 k-points, 4 steps): 1.9 min on 16 vCPUs (AMD EPYC).", "r²SCAN single point with band energies, 3 runs (8 atoms, 54 k-points): from 6 s (bands at 14 k-points) to 8 s (bands at 34 k-points) on 4 vCPUs (AMD EPYC), summing to 22 s.", "HSEsol single point with band energies (8 atoms, 54 k-points, bands at 5 k-points): 28 s on 16 vCPUs (AMD EPYC).", "Together these used 41 vCPU-minutes."]}}